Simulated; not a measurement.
{"formula": "BaAg2GeS4", "space_group": "I222", "property": "relaxed structure and formation energy", "method": {"name": "r²SCAN", "program": "dft", "known_error": "On compounds other than oxides and halides in our tests, it missed measured formation enthalpies by 0.06 eV per atom and volumes by 1.6% on average. Its competing phases and elements may have used one too. Put on one zero, their energies agreed within 0.13 meV per atom in nine of ten, but about one magnetic run in fifty ended in another state."}, "notes": ["A learned potential took the relaxation's first steps, and DFT finished it. No distortion of lower symmetry was looked for, except any that an order of spins or orbitals brings, so the crystal may be unstable against one.", "The hull is built from a list of measured and predicted phases of these elements, in the same method. Most of those were relaxed by a learned potential and then loosely by DFT, which in a few left the potential's cell as it was.", "In our tests the cohesive energies of 22 transition metals missed by 0.4 eV per atom on average, and a compound carries its elements' errors in proportion.", "r²SCAN puts Cu's and Ag's filled d levels too high, so such a compound's gap is typically 0.6 to 1.1 eV too narrow, and can close."], "structure": {"cell": {"a": 6.743, "b": 7.038, "c": 8.059}, "sites": [["Ag", "4i", 0, 0, 0.3063], ["Ba", "2b", 0.5, 0, 0], ["Ge", "2d", 0, 0.5, 0], ["S", "8k", 0.1896, 0.315, 0.1577]], "relaxed_in": "r²SCAN", "before_relaxation": {"source": "a calculated one from the Open Quantum Materials Database", "space_group": "I222", "cell": {"a": 6.765, "b": 7.144, "c": 8.119}, "sites": [["Ag", "4i", 0, 0, 0.3072], ["Ba", "2b", 0.5, 0, 0], ["Ge", "2d", 0, 0.5, 0], ["S", "8k", 0.1901, 0.3171, 0.1598]]}}, "values": {"formation_energy_eV_per_atom": -0.934, "energy_above_hull_meV_per_atom": 0, "cohesive_energy_eV_per_atom": 3.87, "band_gap_eV": 1.08, "gap_is_direct": false, "least_direct_gap_eV": 1.16, "density_g_per_cm3": 4.81, "volume_Å3_per_atom": 23.9, "magnetic_order": "none", "dimensions_of_bonding": 3, "is_polar": false, "nearest_neighbours_Å": {"Ge–S": 2.22, "Ag–S": 2.48, "Ba–S": 3.3}, "neighbours": {"Ag": "4 S (2 at 2.48 and 2 at 2.83 Å, the nearest two 167° apart) and 1 Ag at 3.12 Å [AgS₄, with angles of 91, 95, 130 and 167°]", "Ba": "8 S (4 at 3.30 and 4 at 3.31 Å) [BaS₈ triangular dodecahedron]", "Ge": "4 S at 2.22 Å [GeS₄ tetrahedron]", "S": "1 Ge at 2.22 Å, 2 Ag at 2.48 and 2.83 Å and 2 Ba at 3.30 and 3.31 Å"}, "shortest_distances_of_other_pairs_Å": {"Ag–Ge": 3.72, "Ag–Ba": 3.85}, "lowest_mixture_of_other_formulas": [{"formula": "Ag8GeS6", "space_group": "Pna2_1", "share_of_atoms": 0.469, "formation_energy_eV_per_atom": -0.225, "structure_is_from": "the Materials Project"}, {"formula": "BaGeS3", "space_group": "P2_1/c", "share_of_atoms": 0.312, "formation_energy_eV_per_atom": -1.338, "structure_is_from": "the Materials Project"}, {"formula": "Ba2GeS4", "space_group": "P2_1/m", "share_of_atoms": 0.219, "formation_energy_eV_per_atom": -1.717, "structure_is_by_analogy": true}], "energy_above_that_mixture_meV_per_atom": -35}, "measured": ["Measured on BaAg2GeS4 (I-42m): band gap 2.02 eV (powder, UV-Vis-NIR diffuse reflectance).", "Measured on Ag2BaGeS4 (tetragonal, I-42m): band gap 2.12 eV.", "Measured on Ag2BaGeS4 (tetragonal, I-42m): density 4.93 g/cm³ (calculated from X-ray cell).", "Measured on BaAg2GeS4 (I-42m): volume 23.36 Å³/atom (diffraction)."], "notes_on_the_results": {"notes": ["Through its 4 S, Ag shares edges with 4 Ba, and corners with 4 Ag (Ag–S–Ag 138°) and 4 Ge. Through its 8 S, Ba shares edges with 8 Ag and 2 Ge, and corners with 8 Ba and 4 Ge. Through its 4 S, Ge shares edges with 2 Ba, and corners with 8 Ag and 4 Ba.", "The formation energy is relative to fcc Ag, bcc Ba, diamond Ge and orthorhombic S₈.", "The Ba₂GeS₄ in the mixture lies 19 meV per atom below a measured form, which is in space group Pnma (COD 1538526).", "Another structure of this formula, a measured one (COD 7209358) in space group I-42m, lies 3 meV per atom above the crystal, which counts as a tie, and has nearly the same volume.", "No moments survive from a start with parallel spins.", "The band gap is indirect, from the zone-boundary point k = (0, 0, 1) to Γ. The least direct gap lies at the zone-boundary point k = (0, 0, 1). Here k is in the reciprocal axes of the conventional cell."]}, "run_times": {"relaxation_and_ground_state": ["The learned potential PET-MAD, first guess at the structure, which DFT may not use (8 atoms): 12 s on 4 vCPUs (Intel Xeon).", "r²SCAN single point, 2 runs (8 atoms): 14 s (4×4×4 k-mesh, spin-polarised) and 19 s (192 k-points) on 4 vCPUs (AMD EPYC).", "r²SCAN relaxation (8 atoms, 4×4×4 k-mesh, 6 steps): 21 s on 4 vCPUs (AMD EPYC).", "r²SCAN single point with band energies, 2 runs (8 atoms, 4×4×4 k-mesh): 14 s (bands at 8 k-points) and 21 s (bands at 70 k-points) on 4 vCPUs (AMD EPYC).", "Together these used 6.7 vCPU-minutes."]}}